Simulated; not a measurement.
{"formula": "C3H11NO7P2Zn", "space_group": "P-1", "property": "effective masses", "method": {"name": "r²SCAN+rVV10 without spin–orbit coupling or phonons, as the bare bands' conductivity masses, averaged over each edge's carriers at 300 K", "program": "The DFT code and BoltzTraP2 26.3.1", "known_error": "We have no test on bands as narrow as its holes', whose masses depend strongly on the functional, and whose real carriers often hop as small polarons, while in our tests the electrons' masses of 12 semiconductors were 8% off HSE06's."}, "notes": ["A carrier's mass is the harmonic mean over directions.", "The distance to the next band is the least at one k-point, among the states within 0.1 eV of the edge.", "Values are capped at 50 mₑ. A heavier mass is only rough, and the interpolation's noise can make it far too light.", "The remaining notes are on the crystal's structure and ground state.", "The gap in r²SCAN+rVV10 is typically 20 to 30% too narrow, by our tests."], "structure": {"cell": {"a": 7.507, "b": 7.834, "c": 8.453, "alpha": 89.98, "beta": 64.74, "gamma": 82.3}, "sites": [["N", "2i", 0.1002, 0.2541, 0.2802], ["H", "2i", -0.0011, 0.3447, 0.0952], ["H", "2i", 0.0132, 0.0544, 0.1741], ["H", "2i", 0.0765, 0.2957, 0.4065], ["H", "2i", 0.1125, -0.0109, 0.3265], ["H", "2i", 0.1328, 0.8929, 0.5965], ["H", "2i", 0.1762, 0.6129, 0.6835], ["H", "2i", 0.2552, 0.7265, -0.0101], ["H", "2i", 0.3005, 0.627, 0.3381], ["H", "2i", 0.3364, 0.1416, 0.0468], ["H", "2i", 0.361, 0.3505, 0.1063], ["H", "2i", 0.4566, 0.4735, 0.3471], ["Zn", "2i", 0.4182, 0.2301, 0.6373], ["C", "2i", 0.0205, 0.6125, 0.7751], ["C", "2i", 0.0169, 0.0882, 0.2974], ["C", "2i", 0.3172, 0.2269, 0.1569], ["P", "2i", 0.0318, 0.609, 0.221], ["P", "2i", 0.4858, 0.1386, 0.2512], ["O", "2i", 0.0664, 0.6517, 0.3787], ["O", "2i", 0.142, 0.2797, 0.7936], ["O", "2i", 0.2231, 0.6084, 0.0476], ["O", "2i", 0.3102, 0.8783, 0.9002], ["O", "2i", 0.4257, 0.9688, 0.3311], ["O", "2i", 0.4417, 0.5954, 0.318], ["O", "2i", 0.4536, 0.273, 0.3984]], "relaxed_in": "r²SCAN+rVV10", "starting_structure": "a measured one from the Crystallography Open Database"}, "values": {"electron_mass_mₑ": 0.71, "electron_masses_by_direction_mₑ": {"at 10° from [1−10]": 0.61, "at 25° from [10−1]": 0.75, "at 13° from [011]": 0.78}, "electron_density_of_states_mass_mₑ": 0.69, "effective_density_of_conduction_states_at_300_K_per_cm3": 1.4e+19, "conduction_bottom_at": "Γ", "distance_to_the_next_conduction_band_eV": 1.09, "hole_mass_mₑ": 10, "hole_masses_by_direction_mₑ": {"at 13° from [11−1]": 5.8, "at 18° from [1−1−1]": 8.3, "at 11° from [101]": "over 50"}, "hole_density_of_states_mass_mₑ": 9.4, "effective_density_of_valence_states_at_300_K_per_cm3": 7.2e+20, "valence_top_at": "Γ", "distance_to_the_next_valence_band_eV": 0.11}, "ground_state": {"method": "r²SCAN+rVV10", "program": "dft", "energy_above_hull_meV_per_atom": 112, "magnetic_order": "none"}, "notes_on_the_results": {"notes": ["Holes, whose edge lies at Γ: 5.82 mₑ at 13° from [11−1], 8.33 at 18° from [1−1−1] and 100 at 11° from [101], with a harmonic mean of 9.95. Their density-of-states mass, with all bands and valleys, is 9.39 mₑ. At the edge's own wavevector, the next band lies 0.23 eV lower. Among the states within 0.1 eV of the edge, that vertical distance falls to about 0.11 eV."]}, "run_times": {"this_property": ["r²SCAN+rVV10 single point with band energies, 5 runs (50 atoms, 3×3×3 k-mesh): from 21 s (bands at 61 k-points) to 41 s (bands at 254 k-points) on 16 vCPUs (AMD EPYC), summing to 2.9 min.", "BoltzTraP2, band interpolation and Boltzmann transport (50 atoms, 5 bands, 575 irreducible k-points): 7 s on 4 vCPUs (AMD EPYC).", "Together these used 47 vCPU-minutes."]}}